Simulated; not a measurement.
{"formula": "Ag2CdSnTe2Se2", "space_group": "Fmm2", "property": "Seebeck coefficient against doping and temperature", "of": {"carriers": "electrons"}, "method": {"name": "Boltzmann equation at a constant relaxation time, on HSE06's bands with spin–orbit coupling, as our own script fitted them to its levels and r²SCAN's", "program": "The DFT code and BoltzTraP2 26.3.1", "known_error": "In our tests on five undoped semimetals at 300 K, it had the wrong sign in two, and missed the measured coefficients by 8 to 79 μV/K, while it gave another, Fe₂VAl, a false gap of about 1 eV. In later tests with the DFT code on ScAs and WSi₂, whose bands overlap by over 1 eV, it had the right signs, and missed their small coefficients by up to 7 μV/K. In our tests on 16 doped crystals with gaps under 1 eV in r²SCAN, it missed 66 measured coefficients by 20 μV/K in the median, and nine in ten by under 70."}, "notes": ["BoltzTraP2 interpolated the bands from 263 k-points that symmetry leaves distinct, and misses further points near the edges by about 3 meV.", "The undoped values hang on the gap, and the coefficient above all on the assumption that electrons and holes have the same relaxation time. At 300 K they hold only for a perfect crystal, since a real one's defects can outnumber so few carriers.", "Each mass is that of one parabolic band with as many electrons and the same conductivity or Seebeck coefficient. Those are of the electrons alone, and count the undoped crystal's own among them.", "The values without an axis are for grains of all orientations side by side.", "While one sign of carrier conducts, the coefficient depends on how the relaxation time changes with energy, and not on its length. The second set of values has scattering in proportion to the density of states, which in doped crystals missed measurements by more, nearly always falling short, and sometimes had the wrong sign.", "Doping only moves the Fermi level in the static crystal's bands, which is crude at 10²¹ per cm³. Phonon drag and polarons are left out, and whether the crystal can be so doped or so heated isn't calculated.", "The remaining notes are on the crystal's structure and ground state.", "r²SCAN+rVV10 puts Cu's and Ag's filled d levels too high, so such a compound's gap is typically 0.6 to 1.1 eV too narrow, and can close."], "caution": "Some of these results are doubtful; see the notes after them.", "structure": {"cell": {"a": 8.651, "b": 8.917, "c": 12.577}, "sites": [["Ag", "8b", 0.25, 0.25, 0], ["Cd", "4a", 0, 0, 0.227], ["Sn", "4a", 0, 0, 0.733], ["Te", "8c", 0, 0.2483, 0.8635], ["Se", "8d", 0.2396, 0, 0.6099]], "relaxed_in": "r²SCAN+rVV10", "starting_structure": "a calculated one from the Open Quantum Materials Database"}, "values": {"net_doping_per_cm3": [1e+18, 1e+19, 1e+20, 1e+21], "seebeck_coefficient_microvolt_per_K": {"300 K": [-172, -61, -39, null], "600 K": [-256, -122, -74, null], "900 K": [-168, -178, -108, null]}, "seebeck_coefficient_with_scattering_by_density_of_states_microvolt_per_K": {"300 K": [-109, -24, 5, null], "600 K": [-191, -50, 22, null], "900 K": [-179, -83, 21, null]}, "seebeck_coefficient_by_axis_microvolt_per_K": {"a": {"300 K": [-168, -54, -41, null], "600 K": [-233, -112, -78, null], "900 K": [-70, -163, -112, null]}, "b": {"300 K": [-175, -65, -38, null], "600 K": [-273, -126, -73, null], "900 K": [-265, -188, -110, null]}, "c": {"300 K": [-177, -66, -37, null], "600 K": [-271, -128, -70, null], "900 K": [-224, -185, -100, null]}}, "conductivity_over_relaxation_time_1e18_per_ohm_m_s": {"300 K": [0.31, 2.3, 12, null], "600 K": [0.28, 2.1, 11, null], "900 K": [0.57, 1.8, 10, null]}, "conductivity_over_relaxation_time_by_axis_1e18_per_ohm_m_s": {"a": {"300 K": [0.41, 2.6, 12, null], "600 K": [0.34, 2.3, 12, null], "900 K": [0.75, 2.1, 11, null]}, "b": {"300 K": [0.27, 2.1, 11, null], "600 K": [0.24, 2.0, 11, null], "900 K": [0.47, 1.7, 10, null]}, "c": {"300 K": [0.26, 2.2, 11, null], "600 K": [0.24, 2.0, 11, null], "900 K": [0.5, 1.7, 10, null]}}, "undoped_seebeck_coefficient_microvolt_per_K": {"300 K": -328, "600 K": -182, "900 K": -128}, "undoped_seebeck_coefficient_with_scattering_by_density_of_states_microvolt_per_K": {"300 K": -582, "600 K": -294, "900 K": -195}, "undoped_seebeck_coefficient_by_axis_microvolt_per_K": {"a": {"300 K": -144, "600 K": -51, "900 K": -1}, "b": {"300 K": -579, "600 K": -348, "900 K": -271}, "c": {"300 K": -458, "600 K": -264, "900 K": -206}}, "undoped_conductivity_over_relaxation_time_1e18_per_ohm_m_s": {"300 K": 0.00099, "600 K": 0.085, "900 K": 0.49}, "undoped_conductivity_over_relaxation_time_by_axis_1e18_per_ohm_m_s": {"a": {"300 K": 0.0015, "600 K": 0.12, "900 K": 0.68}, "b": {"300 K": 0.00071, "600 K": 0.063, "900 K": 0.38}, "c": {"300 K": 0.00075, "600 K": 0.069, "900 K": 0.41}}, "undoped_carriers_of_each_sign_per_cm3": {"300 K": 2300000000000000.0, "600 K": 2.6e+17, "900 K": 1.9e+18}, "fermi_level_above_the_conduction_band_bottom_eV": {"300 K": [0.03, 0.17, 0.44, null], "600 K": [-0.03, 0.14, 0.42, null], "900 K": [-0.04, 0.1, 0.39, null]}, "conductivity_mass_in_electron_masses": {"300 K": [0.09, 0.12, 0.24, null], "600 K": [0.11, 0.13, 0.25, null], "900 K": [0.14, 0.16, 0.27, null]}, "seebeck_mass_in_electron_masses": {"300 K": [0.075, 0.097, 0.28, null], "600 K": [0.089, 0.11, 0.27, null], "900 K": [0.11, 0.13, 0.28, null]}, "highest_power_factor_over_relaxation_time_1e10_W_per_m_K2_s": {"300 K": 1.8, "600 K": 6.6, "900 K": 14}, "doping_at_that_power_factor_per_cm3": {"300 K": 1e+20, "600 K": 2e+20, "900 K": 2e+20}, "seebeck_coefficient_at_that_power_factor_microvolt_per_K": {"300 K": -36, "600 K": -65, "900 K": -91}, "with_a_coefficient_of_at_least_100_microvolt_per_K": {"highest_power_factor_over_relaxation_time_1e10_W_per_m_K2_s": {"300 K": 1.0, "600 K": 3.2, "900 K": 13}, "doping_at_that_power_factor_per_cm3": {"300 K": 4e+18, "600 K": 2e+19, "900 K": 1e+20}, "seebeck_coefficient_at_that_power_factor_microvolt_per_K": {"300 K": -102, "600 K": -101, "900 K": -100}}, "gap_of_these_bands_eV": 0.35}, "ground_state": {"method": "r²SCAN+rVV10", "program": "dft", "energy_above_hull_meV_per_atom": 49, "magnetic_order": "none"}, "notes_on_the_results": {"notes": ["The bands are r²SCAN's, corrected by a fit to HSE06's own levels at 49 k-points. Near the edges the fit misses a point that is left out of it by about 16 meV, on average.", "The bands have a gap of 0.35 eV, against a gap of 0.02 eV in r²SCAN with spin–orbit coupling. HSE06 was made self-consistent on a thin k-mesh, which can widen a narrow gap by about 0.05 eV.", "Within 0.3 eV of their bottom, the conduction bands have minima at Γ (one valley).", "If the real crystal has a gap, even HSE06 may leave it too narrow or closed, since the structure was relaxed without one, which can move the bonds that set it.", "The undoped crystal's own electrons and holes change the coefficient by 10 μV/K or more up to 10¹⁸ per cm³ at 600 K and up to 10¹⁸ at 900 K, and the second set's often at heavier doping and lower temperature too. Those values hang on the gap, and on giving electrons and holes the same relaxation time.", "A null Seebeck coefficient at one doping is where the Fermi level would lie over 0.5 eV beyond the gap, which wasn't calculated.", "The highest power factor is sought among the dopings of 10¹⁷ to 10²¹ per cm³ that give the coefficient the carriers' own sign, and leave the Fermi level within 0.5 eV of the gap. At 600 and 900 K it is still rising at one of those limits. At 300, 600 and 900 K its coefficient is under 100 μV/K in size, so the carriers' own conduction of heat would leave a poor thermoelectric."]}, "run_times": {"this_property": ["r²SCAN single point, 2 runs (8 atoms): 10 s (45 k-points) and 53 s (400 k-points) on 4 vCPUs (AMD EPYC).", "r²SCAN single point with band energies, 2 runs (8 atoms, 200 k-points): 23 s (bands at 161 k-points) and 35 s (bands at 504 k-points) on 16 vCPUs (AMD EPYC).", "r²SCAN single point with band energies (8 atoms, 200 k-points, bands at 12 k-points): 30 s on 4 vCPUs (AMD EPYC).", "r²SCAN+SOC single point with band energies, 8 runs (8 atoms, 245 k-points): from 35 s (bands at 4 k-points) to 76 s (bands at 78 k-points) on 16 vCPUs (AMD EPYC), summing to 7.0 min.", "Gaussian-process model of a hybrid's correction to the bands, 4 runs: 1 to 2 s each on 4 vCPUs (AMD EPYC), summing to 5 s.", "HSE06+SOC single point with band energies, 3 runs (8 atoms, 16 k-points, light settings): from 4.6 min (bands at 12 k-points) to 7.9 min (bands at 18 k-points) on 16 vCPUs (AMD EPYC), summing to 19 min.", "BoltzTraP2, band interpolation and Boltzmann transport (8 atoms, 8 bands, 263 irreducible k-points): 8 s on 4 vCPUs (AMD EPYC).", "BoltzTraP2, band interpolation and search for valleys (8 atoms, 8 bands, 263 irreducible k-points): 6 s on 4 vCPUs (AMD EPYC).", "Together these used 7.3 vCPU-hours."]}}